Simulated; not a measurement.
{"step": "SiCl3* → SiCl2* + Cl*", "face": "CoSi₂(110)", "about": "Part of a network of reactions for the thermal atomic layer deposition of CoSi2 on itself. The slab was cut from the crystal at rev-vdW-DF2's lattice (a = 5.349 Å), and is 7.6 Å thick, with its lowest 60% of atoms held and Co and Si outermost. In rev-vdW-DF2 its surface energy is 16% above that of the lowest face that was tried, (111), at chemical potentials midway between those of the film's equilibria with its two neighbouring solids. In rev-vdW-DF2's tests of this slab with Cl, CO and an adatom, a finer k-mesh than the energies' moved an energy of adsorption by up to 0.03 eV (1.8%), a wider cell (where the site was the same) by 0.02 eV (1.3%), and more held layers by 0.03 eV (1.8%), where the percentages are of those energies' mean size.", "method": "Plane-wave PAW DFT in our DFT code. rev-vdW-DF2 made the structures and vibrations, from starts that learned potentials proposed, and r²SCAN+rVV10, optB88-vdW and RPBE are single points on those structures. optB88-vdW is close kin to rev-vdW-DF2, so their agreement shows little, and RPBE has no dispersion, so it binds large fragments too weakly. A star marks what is adsorbed. Each fragment is alone in its cell on a clean face, where a film that grows is crowded and rough. Energies are electronic, with no zero-point energy unless they say so. The slab is Co30Si60, with its lowest 54 atoms held, in a cell of 1.21 nm² by 25 Å, with a dipole correction. Its k-mesh is 2×2 shifted for structures and 3×3 shifted for energies, which are extrapolated from a Gaussian smearing of 0.2 eV. Each energy had a search for lower electronic states. rev-vdW-DF2's also tested for a magnet, and the other methods have spin only where it found one. Wavenumbers are with the slab held still, so by the reduced mass the stretch of a bond to one of its atoms is too low, by up to about half where that atom is much the lighter. Reactants and products are each at their lowest found, and apart, from runs that aren't among those timed here. Atoms count as bonded within 1.22 times the sum of their covalent radii plus 0.1 Å, and hollows of different stacking aren't told apart.", "search": "The learned potential PET-MAD began 18 scans and 40 guesses with the bonds half made, and refined the lowest, which it also tried at 24 other places. Another learned potential climbed from 32 copies of the lowest tops. DFT tried 3 of the lowest paths, and a lower one may exist. Moves between sites and conformers are taken to be faster than the step. One calculator jumped between all these structures, which is the likely cause of any warning on its trajectory's energy.", "known_errors": ["Against 15 barriers of small molecules on Ru, Rh, Ir and NiAl, derived from measurements (three are those of functionals that match molecular beams, one of them RPBE), the mean absolute error was 0.41 eV (46% of the mean size) in rev-vdW-DF2, 0.50 (55%) in r²SCAN+rVV10, 0.35 (39%) in optB88-vdW and 0.16 (18%) in RPBE. On average rev-vdW-DF2 put the 7 from the gas 0.56 eV (77%) too low, the 5 splittings on the surface 0.29 eV (31%) too low and the 3 recombinations 0.28 eV (22%) too high. In rev-vdW-DF2, 29 differences between them of over 0.2 eV (0.87 on average) were 58% off, and 86% had the right sign. So rev-vdW-DF2 missed our pass mark (0.2 eV and 25%, with differences under 50% off and 85% right in sign). RPBE met it. Trends between faces are barely tested. No measured case had a halogen, a precursor or a large ligand, or was on Mo or a silicide.", "A random 162 steps were searched again on PET-MAD alone, about three times as hard and from another seed. In rev-vdW-DF2 its top was over 0.1 eV lower (about 14% of a typical barrier) in 24, and that much higher in 11. Only 10 of the lower ones were converged saddles that lead to the products, and those were at most 0.5 eV lower.", "As a test of the program alone, VASP made r²SCAN+rVV10 single points on the same structures for 1099 steps of smaller fragments without spin. Its barriers differed from our DFT code's by a mean 0.004 eV (0.6% of their mean size), and by at most 0.03."], "outcome": "The top is a saddle that was converged on DFT's forces, with a negative curvature along its mode. DFT relaxations from its two sides gave the structures before and after it. Those could stop at 0.05 eV/Å, so either may be a shelf and no true minimum.", "top_above_the_reactants_eV": {"rev-vdW-DF2": 0.15, "r²SCAN+rVV10": 0.13, "optB88-vdW": 0.17, "RPBE": 0.17, "range": "0.04 eV, 26% of their mean size (0.04 eV without RPBE)"}, "reaction_energy_eV": {"rev-vdW-DF2": -0.01, "r²SCAN+rVV10": -0.1, "optB88-vdW": 0.0, "RPBE": 0.01, "range": "0.11 eV, of values near zero (0.10 eV without RPBE)", "signs": "too near zero to tell"}, "rates": {"about": "By transition-state theory, at kT/h over the highest in free energy of the top and the two sides, with no tunnelling, diffusion or count of equivalent paths. Where two fragments meet, a constant is per site, and is to be multiplied by both coverages. The adsorbate's atoms vibrate harmonically on a rigid slab, with imaginary modes and those under 50 cm⁻¹ raised to that, which understates the entropy of what is loosely bound.", "°C": [200, 300, 400], "forward": {"rev-vdW-DF2_zero_point_change_to_the_top_eV": -0.01, "rev-vdW-DF2_prefactor_over_the_top_at_300_°C_per_s": "2.5e+12", "log10_rate_constant_per_s": {"rev-vdW-DF2": [10.9, 11.2, 11.4], "r²SCAN+rVV10": [11.2, 11.4, 11.6], "optB88-vdW": [10.6, 11.0, 11.2], "RPBE": [10.7, 11.0, 11.2], "range": [0.6, 0.4, 0.4], "range_without_RPBE": [0.6, 0.4, 0.4]}}, "backward": {"rev-vdW-DF2_zero_point_change_to_the_top_eV": -0.01, "rev-vdW-DF2_prefactor_over_the_top_at_300_°C_per_s": "2.5e+12", "log10_rate_constant_per_s": {"rev-vdW-DF2": [10.7, 11.0, 11.2], "r²SCAN+rVV10": [10.1, 10.5, 10.8], "optB88-vdW": [10.6, 10.9, 11.1], "RPBE": [10.8, 11.1, 11.3], "range": [0.7, 0.6, 0.5], "range_without_RPBE": [0.6, 0.5, 0.4]}}}, "in_rev-vdW-DF2": {"apart": {"SiCl3*": "Si to 1 Co", "Cl*": "Cl to 1 Co and 1 Si", "SiCl2*": "Si to 1 Co and 1 Si"}, "along_the_path": {"before": {"eV_against_the_top_on_the_structures_mesh": -0.12, "parting_Cl1–Si2_Å": 2.28, "bonded": "Cl to 1 Co; Si to 1 Co and 1 Si"}, "top": {"eV_against_the_top_on_the_structures_mesh": 0.0, "parting_Cl1–Si2_Å": 2.56, "bonded": "Cl to 1 Co and 1 Si; Si to 1 Co and 1 Si"}, "after": {"eV_against_the_top_on_the_structures_mesh": -0.21, "parting_Cl1–Si2_Å": 4.23, "bonded": "Cl to 1 Co and 1 Si; Si to 1 Co and 1 Si"}}, "at_the_top": {"bonds_to_the_slab_Å": {"Cl1–Co(s)": [2.43], "Cl1–Si(s)": [2.48], "Si2–Co(s)": [2.17], "Si2–Si(s)": [2.85]}, "own_bonds_Å": {"Cl1–Si2": 2.56, "Si2–Cl3": 2.07, "Si2–Cl4": 2.08}, "bader_charge_e": -0.29, "bader_charges_e": {"Cl1": -0.57, "Si2": 1.73, "Cl3": -0.72, "Cl4": -0.73}, "work_function_eV": {"clean": 5.09, "with_it": 5.26}, "d_band_centre_of_the_bonded_atoms_when_clean_eV": -1.17, "largest_move_of_a_slab_atom_Å": 0.22, "wavenumbers_cm-1": "38i 25 57 68 105 124 139 173 219 257 511 527", "structure_Å": "Cl1 0.00 0.00 2.06; Si2 1.49 -2.08 2.15; Cl3 2.79 -1.39 3.61; Cl4 0.09 -3.21 3.19; Co(s) 0.72 1.20 0.07; Si(s) 0.25 -1.02 -0.19; Co(s) 2.00 -2.35 0.05"}}, "run_times": ["a search for a fragment's poses with the learned potential PET-MAD (94 atoms): 533 s on 16 vCPUs (AMD EPYC).", "a search for a step's saddles with the learned potential PET-MAD (94 atoms): 1,168 s on 16 vCPUs (AMD EPYC).", "rev-vdW-DF2 search for a saddle and its ends in our DFT code, with the learned potential PET-MAD choosing the steps, 2 runs (94 atoms): 633 to 951 s each on 16 vCPUs (Intel Xeon).", "rev-vdW-DF2 relaxation of a slab in our DFT code (90 atoms): 25 s on 16 vCPUs (AMD EPYC).", "rev-vdW-DF2 single point on a slab in our DFT code, with a search for lower electronic states, 3 runs (90 to 94 atoms): 59 to 517 s each on 16 vCPUs (AMD EPYC, Intel Xeon).", "r²SCAN+rVV10 single point on a slab in our DFT code, with a search for lower electronic states, 2 runs (90 to 94 atoms): 132 to 140 s each on 16 vCPUs (AMD EPYC).", "optB88-vdW single point on a slab in our DFT code, with a search for lower electronic states, 2 runs (90 to 94 atoms): 74 to 154 s each on 16 vCPUs (AMD EPYC, Intel Xeon).", "RPBE single point on a slab in our DFT code, with a search for lower electronic states, 2 runs (90 to 94 atoms): 38 to 108 s each on 16 vCPUs (AMD EPYC, Intel Xeon).", "searches for saddles and their ends with a learned potential, and not DFT (94 atoms): 17 s on one shared H100.", "rev-vdW-DF2 force constants of an adsorbate by finite differences in our DFT code (94 atoms): 277 s on 16 vCPUs (AMD EPYC)."]}